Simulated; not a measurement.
{"material": "amorphous Al₀.₇Ge₀.₃O₁.₆₅ on Ge", "family": "amorphous insulators on silicon, germanium and other cubic channels", "design": {"channel": "Ge", "host": "Al", "guest": "Ge", "share": 0.3, "nitrogen": 0}, "what": "one periodic stack of amorphous Al₀.₇Ge₀.₃O₁.₆₅ and Ge(001), with two interfaces", "formula": "Al40Ge105O110", "method": "A stack is periodic, with two abrupt interfaces on Ge(001), and has no native oxide, interlayer, hydrogen or fixed charge. The insulator has just enough extra anions to take the electrons of the faces' cut bonds. The insulator was melted and quenched between the faces by the learned potential PET-MAD, with every mass set to 25 u, under restraints that keep the channel whole, its back bonds free of anions, the anions apart and the film unpolarised. Then r²SCAN relaxed it for up to about eight steps at one k-point, with the channel's inner planes held, and lined up the two sides by the potentials at their atoms. The insulator's edges are medians over 5 cells of the glass alone, which PET-MAD quenched and r²SCAN relaxed. They are from PBE0 with 1/ε∞ of exact exchange, in one snapshot of PET-MAD's zero-point and 300 K vibrations. The channel's edges are HSE06's at r²SCAN's lattice, with the valence edge raised as spin–orbit coupling raises r²SCAN's. The code is our DFT code, but for the channel's lattice and spin–orbit shift and the glass's ε∞, which are VASP's.", "check_against_measurements": {"summary": "This method failed its check, against internal photoemission from one group on 12 channels and photoemission from seven groups on silicon. Between channels, a change in the insulator's conduction edge over the channel's valence edge was 0.68 eV off (root mean square), where 0.5 was allowed and predicting no change gives 0.70. A change of insulator was 0.69 eV off for electrons, against 0.64, and 0.87 for holes, against 0.92. Without silica, both were about twice as far off as predicting no change. Against internal photoemission, the conduction edges of insulators other than silica lay 0.5 eV too low on silicon, on average, and 0.5 eV too high on germanium. Barriers for holes were 0.7 eV too high on average, and Al₂O₃'s and HfO₂'s on silicon 0.9 to 2.3 eV too high. Nine of the alloy channels weren't compared, SiGe among them. The channel's gap, which the barrier for electrons subtracts, is unchecked, as are the density, the permittivity and the bonds.", "properties": {}}, "caveats": ["The potential feels no long-range field, and it sets where the ions near the interface end up, and so the interface's dipole. Melting eight pairs again in r²SCAN moved their mean barriers by up to 0.7 eV, and the standard errors leave that out.", "A stack has a gap if r²SCAN gives it over 0.3 eV at its one k-point. The others are averaged in, and the mean is unsound if they are the majority.", "By our own rule, a cell is partly crystallised if its cations' strongest Bragg peak is over half a perfect crystal's. Glassy ones have 0.15 to 0.4 of it, and some lie between.", "The hybrid's gaps of these glasses can miss those of real films by about 2 eV either way. Silica's is 9.9 eV against a measured 8.9 (Afanas'ev and Stesmans, 2000)."], "against_photoemission": "This very pair wasn't compared. In the check's Al₂O₃ on Ge, the insulator's conduction edge over the channel's valence edge is 0.58 eV above one group's measured value, and the barrier for holes is 0.48 eV above what follows from that group's gap of the insulator. This design may miss by another amount.", "this_stack": {"electron_barrier_ev": 2.691, "hole_barrier_ev": 3.346, "r2scan_gap_at_one_k_point_ev": 0.408}, "mean_of_all_stacks": {"electron_barrier_ev": 2.532, "hole_barrier_ev": 3.505, "percent_with_a_gap": 80.0}, "partly_crystallised": false, "strongest_bragg_peak_of_the_cations": 0.16, "mean_atom_of_the_channel_faces": {"bonds_to_insulator_anions": 2.0, "bonds_to_insulator_cations": 0.0, "bonds_along_the_face": 0.0, "share_with_under_four_bonds": 0.0}, "largest_force_left_ev_angstrom": 0.139, "quench_ps": 13.8, "structure_from_learned_potential": {"lattice_angstrom": [[11.361, 0.0, 0.0], [0.0, 11.361, 0.0], [0.0, 0.0, 33.241]], "sites_fractional": [["Ge", 0.0166, 0.0246, 0.4224], ["Ge", 0.239, 0.2193, 0.4281], ["Ge", 0.9788, 0.5011, 0.4318], ["Ge", 0.2634, 0.783, 0.4234], ["Ge", 0.4705, 0.9907, 0.4346], ["Ge", 0.7742, 0.2802, 0.4236], ["Ge", 0.5119, 0.5367, 0.4296], ["Ge", 0.7338, 0.7364, 0.43], ["Ge", 0.1332, 0.3851, 0.3916], ["Ge", 0.3781, 0.1225, 0.3833], ["Ge", 0.1278, 0.8879, 0.3803], ["Ge", 0.3778, 0.6391, 0.384], ["Ge", 0.6208, 0.3877, 0.3866], ["Ge", 0.8756, 0.1345, 0.3821], ["Ge", 0.621, 0.8838, 0.3903], ["Ge", 0.8731, 0.6333, 0.3848], ["Ge", 0.0082, 0.26, 0.3435], ["Ge", 0.255, 0.005, 0.3392], ["Ge", 0.0024, 0.7531, 0.3425], ["Ge", 0.2534, 0.5044, 0.3445], ["Ge", 0.5037, 0.2543, 0.3437], ["Ge", 0.7483, 0.0014, 0.3441], ["Ge", 0.5061, 0.7585, 0.3426], ["Ge", 0.7506, 0.5033, 0.3423], ["Ge", 0.125, 0.125, 0.2991], ["Ge", 0.375, 0.375, 0.2991], ["Ge", 0.125, 0.625, 0.2991], ["Ge", 0.375, 0.875, 0.2991], ["Ge", 0.625, 0.125, 0.2991], ["Ge", 0.875, 0.375, 0.2991], ["Ge", 0.625, 0.625, 0.2991], ["Ge", 0.875, 0.875, 0.2991], ["Ge", 0.0, 0.0, 0.2563], ["Ge", 0.25, 0.25, 0.2563], ["Ge", 0.0, 0.5, 0.2563], ["Ge", 0.25, 0.75, 0.2563], ["Ge", 0.5, 0.0, 0.2563], ["Ge", 0.75, 0.25, 0.2563], ["Ge", 0.5, 0.5, 0.2563], ["Ge", 0.75, 0.75, 0.2563], ["Ge", 0.125, 0.375, 0.2136], ["Ge", 0.375, 0.125, 0.2136], ["Ge", 0.125, 0.875, 0.2136], ["Ge", 0.375, 0.625, 0.2136], ["Ge", 0.625, 0.375, 0.2136], ["Ge", 0.875, 0.125, 0.2136], ["Ge", 0.625, 0.875, 0.2136], ["Ge", 0.875, 0.625, 0.2136], ["Ge", 0.0, 0.25, 0.1709], ["Ge", 0.25, 0.0, 0.1709], ["Ge", 0.0, 0.75, 0.1709], ["Ge", 0.25, 0.5, 0.1709], ["Ge", 0.5, 0.25, 0.1709], ["Ge", 0.75, 0.0, 0.1709], ["Ge", 0.5, 0.75, 0.1709], ["Ge", 0.75, 0.5, 0.1709], ["Ge", 0.125, 0.125, 0.1282], ["Ge", 0.375, 0.375, 0.1282], ["Ge", 0.125, 0.625, 0.1282], ["Ge", 0.375, 0.875, 0.1282], ["Ge", 0.625, 0.125, 0.1282], ["Ge", 0.875, 0.375, 0.1282], ["Ge", 0.625, 0.625, 0.1282], ["Ge", 0.875, 0.875, 0.1282], ["Ge", 0.0045, 0.9994, 0.0874], ["Ge", 0.2503, 0.2504, 0.0844], ["Ge", 0.9978, 0.5032, 0.084], ["Ge", 0.2516, 0.7496, 0.0881], ["Ge", 0.5038, 0.0001, 0.0836], ["Ge", 0.7471, 0.2499, 0.0851], ["Ge", 0.5073, 0.4955, 0.0852], ["Ge", 0.7518, 0.7466, 0.0819], ["Ge", 0.1306, 0.3836, 0.0433], ["Ge", 0.3792, 0.1305, 0.0416], ["Ge", 0.1371, 0.8805, 0.0467], ["Ge", 0.3818, 0.6291, 0.0489], ["Ge", 0.6199, 0.3646, 0.0391], ["Ge", 0.8796, 0.1239, 0.0475], ["Ge", 0.6374, 0.8833, 0.039], ["Ge", 0.8779, 0.6199, 0.0359], ["Ge", 0.9906, 0.2608, 0.0076], ["Ge", 0.2802, 0.9806, 0.0006], ["Ge", 0.0044, 0.7753, 0.0033], ["Ge", 0.2707, 0.5041, 0.0045], ["Ge", 0.5098, 0.2298, 0.9929], ["Ge", 0.7923, 0.9901, 0.9984], ["Ge", 0.4846, 0.7668, 0.0039], ["Ge", 0.7702, 0.4569, 0.9951], ["O", 0.2968, 0.1598, 0.7451], ["O", 0.8815, 0.3522, 0.9873], ["O", 0.719, 0.8226, 0.7462], ["O", 0.225, 0.292, 0.9283], ["O", 0.0543, 0.2451, 0.6111], ["O", 0.7711, 0.7227, 0.8194], ["O", 0.1728, 0.2841, 0.6823], ["O", 0.3138, 0.218, 0.6315], ["O", 0.7333, 0.4595, 0.9411], ["O", 0.7989, 0.7724, 0.4747], ["O", 0.4329, 0.5033, 0.6639], ["Al", 0.1985, 0.2887, 0.869], ["Al", 0.4475, 0.1975, 0.602], ["O", 0.5211, 0.5092, 0.742], ["O", 0.9621, 0.9571, 0.4639], ["Al", 0.7033, 0.8073, 0.9069], ["Al", 0.0503, 0.5766, 0.8735], ["Al", 0.0597, 0.0201, 0.8574], ["Al", 0.0642, 0.3587, 0.796], ["Al", 0.0271, 0.2994, 0.7067], ["Ge", 0.9875, 0.5454, 0.7381], ["O", 0.1166, 0.913, 0.7428], ["Al", 0.5418, 0.3811, 0.6634], ["O", 0.5241, 0.7163, 0.791], ["O", 0.1052, 0.7005, 0.6026], ["Ge", 0.2023, 0.9993, 0.6538], ["O", 0.711, 0.9417, 0.6658], ["Al", 0.4813, 0.8541, 0.9221], ["O", 0.0049, 0.7862, 0.524], ["Al", 0.13, 0.8978, 0.7927], ["Al", 0.6911, 0.4787, 0.7419], ["O", 0.1841, 0.2754, 0.8162], ["O", 0.1716, 0.8989, 0.8817], ["Ge", 0.4853, 0.2663, 0.8427], ["O", 0.6876, 0.0587, 0.8869], ["O", 0.7881, 0.0468, 0.9493], ["Ge", 0.7742, 0.9305, 0.7173], ["O", 0.532, 0.1227, 0.7512], ["Al", 0.0512, 0.8225, 0.7087], ["O", 0.0964, 0.7941, 0.9621], ["O", 0.8961, 0.1936, 0.5432], ["Ge", 0.4484, 0.6042, 0.7056], ["O", 0.9132, 0.0905, 0.8503], ["O", 0.4135, 0.9133, 0.7594], ["O", 0.1998, 0.6404, 0.8668], ["O", 0.3426, 0.6862, 0.6282], ["O", 0.9982, 0.4477, 0.6987], ["O", 0.4059, 0.1723, 0.55], ["O", 0.6647, 0.1705, 0.5408], ["O", 0.3222, 0.211, 0.4721], ["Ge", 0.0313, 0.2514, 0.558], ["Ge", 0.6622, 0.0784, 0.6385], ["O", 0.177, 0.6079, 0.5338], ["O", 0.9983, 0.7291, 0.8895], ["Ge", 0.8447, 0.2268, 0.8395], ["O", 0.5743, 0.8262, 0.8766], ["O", 0.2636, 0.8072, 0.8096], ["O", 0.5186, 0.0552, 0.4787], ["Al", 0.1786, 0.1648, 0.7793], ["Ge", 0.6598, 0.622, 0.6566], ["O", 0.0376, 0.3986, 0.5441], ["O", 0.9014, 0.2232, 0.6969], ["O", 0.1502, 0.0431, 0.8108], ["O", 0.543, 0.3284, 0.5118], ["O", 0.0104, 0.6897, 0.727], ["Al", 0.9086, 0.7704, 0.8459], ["O", 0.9727, 0.5147, 0.9157], ["O", 0.3683, 0.5039, 0.9071], ["O", 0.2341, 0.0378, 0.9537], ["O", 0.489, 0.6974, 0.9553], ["O", 0.5139, 0.1181, 0.832], ["O", 0.4929, 0.2668, 0.942], ["Al", 0.6222, 0.0427, 0.9364], ["O", 0.9936, 0.9864, 0.9083], ["Ge", 0.5204, 0.2782, 0.7478], ["Al", 0.4348, 0.4407, 0.5191], ["O", 0.8181, 0.8692, 0.8791], ["O", 0.7613, 0.512, 0.8681], ["Ge", 0.9777, 0.7326, 0.5754], ["Al", 0.3574, 0.6362, 0.9341], ["O", 0.6721, 0.318, 0.7388], ["O", 0.5768, 0.3563, 0.8689], ["O", 0.448, 0.2972, 0.701], ["O", 0.1588, 0.8323, 0.6699], ["O", 0.5231, 0.324, 0.6164], ["O", 0.8047, 0.9558, 0.531], ["Al", 0.7639, 0.2053, 0.713], ["Ge", 0.1834, 0.3097, 0.6288], ["O", 0.3698, 0.4047, 0.9829], ["O", 0.6636, 0.5104, 0.7962], ["O", 0.7669, 0.6887, 0.9314], ["O", 0.3609, 0.0527, 0.6844], ["Al", 0.054, 0.8477, 0.9162], ["O", 0.8865, 0.3789, 0.44], ["O", 0.7277, 0.1991, 0.8072], ["O", 0.5622, 0.6974, 0.6899], ["Al", 0.3855, 0.773, 0.7727], ["O", 0.753, 0.0664, 0.7416], ["Ge", 0.2227, 0.7751, 0.6238], ["Al", 0.6433, 0.084, 0.7891], ["Al", 0.4359, 0.5745, 0.6118], ["O", 0.2604, 0.9204, 0.6106], ["O", 0.9874, 0.56, 0.4824], ["O", 0.6342, 0.9463, 0.8119], ["Al", 0.8413, 0.0195, 0.8959], ["O", 0.1513, 0.4396, 0.8645], ["Al", 0.8898, 0.8731, 0.4986], ["Al", 0.5153, 0.5561, 0.7954], ["O", 0.0686, 0.2504, 0.7552], ["O", 0.3879, 0.5449, 0.822], ["O", 0.1169, 0.1305, 0.4412], ["O", 0.3992, 0.5261, 0.5633], ["O", 0.7191, 0.229, 0.4683], ["Al", 0.9193, 0.4926, 0.5299], ["O", 0.0098, 0.8746, 0.8249], ["O", 0.6679, 0.4779, 0.6829], ["O", 0.2429, 0.6104, 0.9677], ["Al", 0.2933, 0.5108, 0.8594], ["O", 0.807, 0.2698, 0.8881], ["Al", 0.2784, 0.2245, 0.5222], ["Al", 0.5698, 0.9882, 0.8613], ["O", 0.3884, 0.8793, 0.9805], ["Al", 0.6583, 0.8009, 0.7948], ["Al", 0.8041, 0.5651, 0.8151], ["O", 0.3592, 0.7646, 0.9007], ["Al", 0.3987, 0.0401, 0.7356], ["O", 0.0317, 0.1729, 0.9664], ["O", 0.4798, 0.0068, 0.9078], ["O", 0.9093, 0.8457, 0.6017], ["O", 0.788, 0.6992, 0.6561], ["O", 0.3566, 0.305, 0.8699], ["O", 0.2165, 0.4432, 0.6086], ["O", 0.4699, 0.3315, 0.7933], ["Ge", 0.8316, 0.5654, 0.9127], ["Ge", 0.2525, 0.7836, 0.8624], ["O", 0.3437, 0.6749, 0.7338], ["Ge", 0.1523, 0.1551, 0.9356], ["O", 0.6268, 0.8833, 0.947], ["O", 0.1321, 0.1494, 0.8827], ["O", 0.6324, 0.6259, 0.4445], ["O", 0.531, 0.0719, 0.614], ["O", 0.5887, 0.5978, 0.6118], ["Ge", 0.7911, 0.0864, 0.5547], ["Al", 0.5238, 0.1669, 0.5142], ["O", 0.9034, 0.6062, 0.5646], ["Al", 0.3127, 0.2037, 0.6895], ["O", 0.3631, 0.8817, 0.4485], ["O", 0.9093, 0.89, 0.6913], ["O", 0.0827, 0.4954, 0.7754], ["O", 0.4348, 0.5135, 0.4733], ["O", 0.7871, 0.4259, 0.5229], ["Al", 0.706, 0.3802, 0.8926], ["Al", 0.3715, 0.3581, 0.9302], ["O", 0.6623, 0.1912, 0.6736], ["O", 0.1625, 0.7189, 0.4554], ["O", 0.2908, 0.3767, 0.5265], ["O", 0.837, 0.5313, 0.7572], ["Al", 0.8312, 0.8411, 0.6454], ["O", 0.1473, 0.171, 0.5392], ["O", 0.948, 0.6076, 0.8332], ["Al", 0.7021, 0.31, 0.513], ["O", 0.7855, 0.0724, 0.6071], ["Al", 0.234, 0.4902, 0.5582], ["Al", 0.0945, 0.6731, 0.4985], ["O", 0.598, 0.1038, 0.9851], ["O", 0.8859, 0.8682, 0.9904], ["O", 0.9294, 0.3398, 0.8198]]}, "structure_after_r2scan": {"lattice_angstrom": [[11.361, 0.0, 0.0], [0.0, 11.361, 0.0], [0.0, 0.0, 33.241]], "sites_fractional": [["Ge", 0.014, 0.0194, 0.4245], ["Ge", 0.2396, 0.2152, 0.4277], ["Ge", 0.9741, 0.492, 0.4311], ["Ge", 0.2578, 0.7752, 0.4241], ["Ge", 0.4668, 0.982, 0.4342], ["Ge", 0.7701, 0.2716, 0.424], ["Ge", 0.5112, 0.5314, 0.4311], ["Ge", 0.7331, 0.73, 0.428], ["Ge", 0.1321, 0.3814, 0.3915], ["Ge", 0.3783, 0.1183, 0.3829], ["Ge", 0.1237, 0.8828, 0.3809], ["Ge", 0.3753, 0.6326, 0.3847], ["Ge", 0.6188, 0.3827, 0.3868], ["Ge", 0.8735, 0.1272, 0.3824], ["Ge", 0.6192, 0.8796, 0.3897], ["Ge", 0.8723, 0.6267, 0.3835], ["Ge", 0.0059, 0.256, 0.3444], ["Ge", 0.2516, 0.0014, 0.3401], ["Ge", 0.9999, 0.7503, 0.3419], ["Ge", 0.251, 0.5014, 0.3441], ["Ge", 0.502, 0.2518, 0.3431], ["Ge", 0.7459, 0.9983, 0.3435], ["Ge", 0.5029, 0.7547, 0.3433], ["Ge", 0.7477, 0.4992, 0.3425], ["Ge", 0.125, 0.125, 0.2991], ["Ge", 0.375, 0.375, 0.2991], ["Ge", 0.125, 0.625, 0.2991], ["Ge", 0.375, 0.875, 0.2991], ["Ge", 0.625, 0.125, 0.2991], ["Ge", 0.875, 0.375, 0.2991], ["Ge", 0.625, 0.625, 0.2991], ["Ge", 0.875, 0.875, 0.2991], ["Ge", 0.0, 0.0, 0.2563], ["Ge", 0.25, 0.25, 0.2563], ["Ge", 0.0, 0.5, 0.2563], ["Ge", 0.25, 0.75, 0.2563], ["Ge", 0.5, 0.0, 0.2563], ["Ge", 0.75, 0.25, 0.2563], ["Ge", 0.5, 0.5, 0.2563], ["Ge", 0.75, 0.75, 0.2563], ["Ge", 0.125, 0.375, 0.2136], ["Ge", 0.375, 0.125, 0.2136], ["Ge", 0.125, 0.875, 0.2136], ["Ge", 0.375, 0.625, 0.2136], ["Ge", 0.625, 0.375, 0.2136], ["Ge", 0.875, 0.125, 0.2136], ["Ge", 0.625, 0.875, 0.2136], ["Ge", 0.875, 0.625, 0.2136], ["Ge", 0.0, 0.25, 0.1709], ["Ge", 0.25, 0.0, 0.1709], ["Ge", 0.0, 0.75, 0.1709], ["Ge", 0.25, 0.5, 0.1709], ["Ge", 0.5, 0.25, 0.1709], ["Ge", 0.75, 0.0, 0.1709], ["Ge", 0.5, 0.75, 0.1709], ["Ge", 0.75, 0.5, 0.1709], ["Ge", 0.125, 0.125, 0.1282], ["Ge", 0.375, 0.375, 0.1282], ["Ge", 0.125, 0.625, 0.1282], ["Ge", 0.375, 0.875, 0.1282], ["Ge", 0.625, 0.125, 0.1282], ["Ge", 0.875, 0.375, 0.1282], ["Ge", 0.625, 0.625, 0.1282], ["Ge", 0.875, 0.875, 0.1282], ["Ge", 0.0039, 0.9989, 0.0874], ["Ge", 0.2496, 0.2493, 0.0849], ["Ge", 0.9968, 0.5013, 0.0841], ["Ge", 0.2512, 0.7492, 0.0882], ["Ge", 0.5025, 0.9996, 0.0835], ["Ge", 0.7456, 0.2495, 0.0854], ["Ge", 0.5064, 0.495, 0.0853], ["Ge", 0.7508, 0.7447, 0.0819], ["Ge", 0.126, 0.3777, 0.0432], ["Ge", 0.3741, 0.1267, 0.0412], ["Ge", 0.132, 0.8756, 0.0459], ["Ge", 0.3757, 0.6229, 0.0483], ["Ge", 0.6139, 0.3593, 0.0386], ["Ge", 0.8724, 0.1186, 0.0472], ["Ge", 0.631, 0.8779, 0.0384], ["Ge", 0.8733, 0.6138, 0.0351], ["Ge", 0.9848, 0.2544, 0.0082], ["Ge", 0.2741, 0.9761, 0.0006], ["Ge", 0.9968, 0.7706, 0.0037], ["Ge", 0.2645, 0.4962, 0.0045], ["Ge", 0.5028, 0.2249, 0.9924], ["Ge", 0.7827, 0.9846, 0.9984], ["Ge", 0.478, 0.7601, 0.0036], ["Ge", 0.7654, 0.4471, 0.9954], ["O", 0.2793, 0.1453, 0.7447], ["O", 0.8796, 0.3474, 0.9863], ["O", 0.7, 0.8021, 0.7456], ["O", 0.2134, 0.2831, 0.9285], ["O", 0.0417, 0.2277, 0.6091], ["O", 0.7534, 0.7084, 0.8192], ["O", 0.1551, 0.2692, 0.681], ["O", 0.2995, 0.2043, 0.6308], ["O", 0.7206, 0.4447, 0.9414], ["O", 0.8106, 0.7671, 0.47], ["O", 0.4156, 0.4917, 0.6624], ["Al", 0.183, 0.2775, 0.8686], ["Al", 0.4345, 0.1787, 0.6024], ["O", 0.5045, 0.4943, 0.7412], ["O", 0.9703, 0.9606, 0.469], ["Al", 0.6866, 0.7937, 0.907], ["Al", 0.0343, 0.5648, 0.8728], ["Al", 0.0442, 0.0096, 0.8575], ["Al", 0.0445, 0.343, 0.7945], ["Al", 0.0081, 0.2776, 0.7056], ["Ge", 0.9682, 0.5263, 0.7359], ["O", 0.1001, 0.8919, 0.743], ["Al", 0.5224, 0.3691, 0.6623], ["O", 0.5058, 0.7006, 0.7904], ["O", 0.0998, 0.6861, 0.6012], ["Ge", 0.1798, 0.9886, 0.6537], ["O", 0.6953, 0.9183, 0.6648], ["Al", 0.4652, 0.8436, 0.9231], ["O", 0.9997, 0.7737, 0.5245], ["Al", 0.1127, 0.8835, 0.793], ["Al", 0.6739, 0.4618, 0.7415], ["O", 0.1642, 0.262, 0.816], ["O", 0.1554, 0.888, 0.881], ["Ge", 0.469, 0.252, 0.8416], ["O", 0.6722, 0.044, 0.886], ["O", 0.7752, 0.0352, 0.9485], ["Ge", 0.7559, 0.9101, 0.7168], ["O", 0.5133, 0.1056, 0.75], ["Al", 0.0363, 0.8042, 0.708], ["O", 0.0837, 0.7855, 0.9612], ["O", 0.8846, 0.1746, 0.5427], ["Ge", 0.433, 0.5902, 0.705], ["O", 0.8974, 0.0783, 0.8497], ["O", 0.3951, 0.8967, 0.7577], ["O", 0.1838, 0.6298, 0.8661], ["O", 0.3346, 0.6831, 0.6273], ["O", 0.9743, 0.4244, 0.6976], ["O", 0.3949, 0.1553, 0.5502], ["O", 0.6555, 0.1542, 0.5404], ["O", 0.3181, 0.1971, 0.4722], ["Ge", 0.0203, 0.2335, 0.5561], ["Ge", 0.647, 0.0551, 0.638], ["O", 0.1698, 0.5902, 0.5319], ["O", 0.9824, 0.7163, 0.889], ["Ge", 0.8252, 0.2124, 0.8382], ["O", 0.5571, 0.8129, 0.8771], ["O", 0.2481, 0.7947, 0.8095], ["O", 0.5141, 0.0432, 0.4787], ["Al", 0.162, 0.151, 0.7792], ["Ge", 0.6462, 0.6054, 0.6564], ["O", 0.0273, 0.3795, 0.5411], ["O", 0.8857, 0.1957, 0.6964], ["O", 0.1337, 0.0293, 0.8106], ["O", 0.5343, 0.3134, 0.5127], ["O", 0.9964, 0.6669, 0.7215], ["Al", 0.8909, 0.7566, 0.8456], ["O", 0.9572, 0.5018, 0.9147], ["O", 0.3548, 0.4937, 0.906], ["O", 0.2293, 0.03, 0.9531], ["O", 0.4755, 0.6898, 0.9547], ["O", 0.4971, 0.1031, 0.8312], ["O", 0.4853, 0.261, 0.9411], ["Al", 0.6089, 0.0313, 0.936], ["O", 0.9771, 0.9737, 0.9076], ["Ge", 0.5042, 0.2612, 0.7467], ["Al", 0.4273, 0.4267, 0.5201], ["O", 0.8013, 0.8551, 0.8789], ["O", 0.7442, 0.4992, 0.8679], ["Ge", 0.9701, 0.717, 0.5754], ["Al", 0.3452, 0.6254, 0.9337], ["O", 0.6557, 0.3006, 0.7373], ["O", 0.5615, 0.3441, 0.8666], ["O", 0.4308, 0.283, 0.7001], ["O", 0.1434, 0.8211, 0.6691], ["O", 0.5114, 0.3041, 0.6164], ["O", 0.7949, 0.9382, 0.5301], ["Al", 0.7473, 0.1835, 0.7127], ["Ge", 0.1687, 0.2937, 0.6277], ["O", 0.3621, 0.3964, 0.9821], ["O", 0.6465, 0.4948, 0.7956], ["O", 0.7506, 0.6748, 0.9311], ["O", 0.3373, 0.0381, 0.6834], ["Al", 0.0376, 0.8354, 0.9154], ["O", 0.8824, 0.3704, 0.4387], ["O", 0.7101, 0.1813, 0.8055], ["O", 0.5478, 0.6818, 0.6891], ["Al", 0.3673, 0.7573, 0.772], ["O", 0.7343, 0.0453, 0.7415], ["Ge", 0.2114, 0.7676, 0.6232], ["Al", 0.6235, 0.0665, 0.7884], ["Al", 0.4236, 0.5685, 0.6113], ["O", 0.2402, 0.9144, 0.6097], ["O", 0.9794, 0.5489, 0.4817], ["O", 0.6147, 0.9294, 0.8115], ["Al", 0.8255, 0.006, 0.8951], ["O", 0.1365, 0.4283, 0.8645], ["Al", 0.891, 0.8653, 0.4987], ["Al", 0.4981, 0.5401, 0.7947], ["O", 0.0514, 0.2333, 0.7543], ["O", 0.3698, 0.5298, 0.8206], ["O", 0.1115, 0.1336, 0.4375], ["O", 0.3874, 0.5124, 0.5638], ["O", 0.7132, 0.2182, 0.468], ["Al", 0.9114, 0.477, 0.5287], ["O", 0.992, 0.8611, 0.8246], ["O", 0.6499, 0.4611, 0.682], ["O", 0.2313, 0.5999, 0.9672], ["Al", 0.2769, 0.5005, 0.8588], ["O", 0.7883, 0.2568, 0.8867], ["Al", 0.2697, 0.209, 0.5221], ["Al", 0.5529, 0.9737, 0.8612], ["O", 0.3812, 0.8727, 0.9807], ["Al", 0.6399, 0.7845, 0.7944], ["Al", 0.7867, 0.551, 0.8147], ["O", 0.3422, 0.755, 0.9011], ["Al", 0.3789, 0.0239, 0.7344], ["O", 0.026, 0.1599, 0.9684], ["O", 0.4658, 0.9952, 0.9079], ["O", 0.8991, 0.8269, 0.6021], ["O", 0.7762, 0.6791, 0.6555], ["O", 0.3415, 0.2898, 0.8694], ["O", 0.1991, 0.4279, 0.6075], ["O", 0.4526, 0.3152, 0.792], ["Ge", 0.8155, 0.5511, 0.9126], ["Ge", 0.2372, 0.7728, 0.8624], ["O", 0.3268, 0.6597, 0.7328], ["Ge", 0.1433, 0.1457, 0.936], ["O", 0.613, 0.8721, 0.947], ["O", 0.1168, 0.1388, 0.8834], ["O", 0.6286, 0.6254, 0.4445], ["O", 0.5156, 0.0506, 0.6133], ["O", 0.5765, 0.5841, 0.6111], ["Ge", 0.7797, 0.0678, 0.5547], ["Al", 0.5135, 0.1528, 0.515], ["O", 0.8989, 0.5898, 0.5636], ["Al", 0.2952, 0.1908, 0.6892], ["O", 0.3571, 0.8758, 0.4476], ["O", 0.893, 0.8707, 0.6919], ["O", 0.0643, 0.4787, 0.7733], ["O", 0.4357, 0.5041, 0.4749], ["O", 0.7784, 0.4113, 0.5224], ["Al", 0.6881, 0.3676, 0.8923], ["Al", 0.3603, 0.3482, 0.9293], ["O", 0.6467, 0.1648, 0.6736], ["O", 0.1547, 0.7114, 0.4554], ["O", 0.2834, 0.3614, 0.5264], ["O", 0.819, 0.5172, 0.756], ["Al", 0.8191, 0.8214, 0.6454], ["O", 0.137, 0.1545, 0.537], ["O", 0.9313, 0.5939, 0.8325], ["Al", 0.6936, 0.2945, 0.5135], ["O", 0.7709, 0.0498, 0.6067], ["Al", 0.2248, 0.4752, 0.5577], ["Al", 0.0869, 0.6609, 0.4983], ["O", 0.5858, 0.0956, 0.9841], ["O", 0.8761, 0.862, 0.9921], ["O", 0.9091, 0.3253, 0.8178]]}, "definitions": "The barrier for holes is the channel's valence edge less the insulator's, and that for electrons is the insulator's conduction edge less the channel's. By our own rule, the glass's valence edge passes over one filled level for every 20 anions, which in oxides usually puts it 0.2 to 0.7 eV under the highest, and with nitrogen can put it further. Its conduction edge passes over up to as many empty levels that are spread over fewer than ten atoms.", "run_times": ["r²SCAN and HSE06 on the channel's crystal in our DFT code (8 atoms): 44 s on 16 vCPUs (Intel Xeon).", "melt, quench and vibrations of the glass with PET-MAD, 6 runs (122 atoms): 4,022 to 5,899 s each on 4 vCPUs (AMD EPYC).", "r²SCAN relaxation of the glass in our DFT code, 5 runs (122 atoms): 102 to 635 s each on 16 vCPUs (AMD EPYC, Intel Xeon).", "levels of the glass in our DFT code, once with HSE06 and twice with dielectric-dependent PBE0, 5 runs (122 atoms): 272 to 422 s each on 16 vCPUs (AMD EPYC).", "r²SCAN relaxation of the glass in our DFT code, with no result: 557 s on 16 vCPUs (Intel Xeon).", "melt and quench of the insulator on the channel with PET-MAD, 10 runs (255 atoms): 673 to 1,696 s each on 16 vCPUs (AMD EPYC, Intel Xeon).", "r²SCAN relaxation of the stack in our DFT code, 10 runs (255 atoms): 208 to 568 s each on 16 vCPUs (AMD EPYC, Intel Xeon)."]}